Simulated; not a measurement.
{"formula": "K2Si2O5", "space_group": "Cc", "property": "point defect", "of": {"defect": "As on Si's site", "site": ["Si", "4a", 0.3416, 0.4823, 0.6433]}, "method": {"name": "r²SCAN supercell at one k-point, searched from several starting structures in PBEsol, corrected for its size, and set against HSE06's band edges", "program": "VASP 6.6.1, with our DFT code for the band edges and the permittivity, and pydefect 0.10.1 for the correction"}, "notes": ["Only the nearest neighbours are listed, so longer bonds may be left out.", "The remaining notes are on the crystal's structure and ground state.", "The gap in r²SCAN is typically 20 to 30% too narrow, by our tests."], "caution": "Some of these results are doubtful; see the notes after them.", "values": {"stable_charges": null, "transition_levels": null, "formation_energy_with_fermi_level_at_valence_band_top_eV": null, "formation_energy_with_fermi_level_in_mid_gap_eV": null}, "structure": {"cell": {"a": 16.445, "b": 11.258, "c": 9.958, "beta": 116.19}, "sites": [["K", "4a", 0, 0.015, 0], ["K", "4a", 0.0221, 0.2366, 0.7626], ["K", "4a", 0.0611, 0.4768, 0.9441], ["K", "4a", 0.1587, 0.2236, 0.6012], ["K", "4a", 0.3106, 0.2318, -0.0035], ["K", "4a", 0.363, 0.2413, 0.4082], ["Si", "4a", 0.1046, 0.2713, 0.2158], ["Si", "4a", 0.2007, 0.0269, 0.3541], ["Si", "4a", 0.2205, 0.4839, 0.8026], ["Si", "4a", 0.3284, 0.0175, 0.7001], ["Si", "4a", 0.3416, 0.4823, 0.6433], ["Si", "4a", 0.446, 0.2525, 0.8028], ["O", "4a", 0.0404, 0.298, 0.3023], ["O", "4a", 0.047, 0.2432, 0.0455], ["O", "4a", 0.1199, 0.058, 0.7625], ["O", "4a", 0.1614, 0.3804, 0.8191], ["O", "4a", 0.1658, 0.3915, 0.2402], ["O", "4a", 0.1791, 0.1705, 0.3202], ["O", "4a", 0.2374, 0.015, 0.5372], ["O", "4a", 0.2557, 0.4411, 0.677], ["O", "4a", 0.2907, 0.0039, 0.828], ["O", "4a", 0.3086, 0.4815, 0.4605], ["O", "4a", 0.3647, 0.1558, 0.7126], ["O", "4a", 0.3818, 0.3959, 0.22], ["O", "4a", 0.4004, 0.0818, 0.2235], ["O", "4a", 0.4155, 0.3716, 0.6954], ["O", "4a", 0.4641, 0.2762, 0.9689]], "relaxed_in": "r²SCAN", "starting_structure": "a measured one from the Crystallography Open Database"}, "ground_state": {"method": "r²SCAN", "program": "our DFT code", "energy_above_hull_meV_per_atom": 0, "magnetic_order": "none"}, "notes_on_the_results": {"notes": ["Charges from +1 to −1 were calculated, in a supercell of 54 atoms whose images lie 10.0 Å apart. There, at one mean-value k-point, away from Γ, VASP relaxed 14 defect structures with PBEsol, and then, with r²SCAN, the best at each charge that the defect held. A relaxation stops, often at its first step in the second functional, once it is predicted to gain under 4 meV more in the first or 8 meV in the second, and that gain is counted. One that runs out of steps may have up to 50 meV left. The size correction (after Kumagai and Oba) uses a static permittivity of 5.5 to 7.3 by axis. Of three sites it is on the one that is lowest at a charge of +1, by 0.07 and 0.12 eV in PBEsol. Its other charges were started only there, and on another site its levels may differ. Of the six sites that Si has, only three were calculated.", "The band edges are HSE06's, by our DFT code, 6.2 eV apart. Aligned by the mean electrostatic potential, HSE06's valence-band top lies 0.81 eV below r²SCAN's, and its conduction-band bottom 0.27 eV above r²SCAN's, whose gap is 5.09 eV with the supercell's settings. Unless it is said below, a deep level stays put while those edges move, so its depth changes by that edge's shift.", "The defect's levels aren't settled, since at a charge of −1 the whole cell rearranged. Started from the same rearrangement, the perfect supercell gains nothing that matters in PBEsol, so the rearrangement is the defect's own, and reaches too far for this cell.", "The study goes on without counting those runs of the defect, so none of the numbers below is settled. As the Fermi level rises through the gap, the defect's charge goes from +1 to 0, then −1. (+1/0) lies 3.42 eV above the valence-band top and 2.75 eV below the conduction-band bottom. (0/−1) lies 3.47 eV above the valence-band top and 2.70 eV below the conduction-band bottom. A missing state could only deepen the donor level.", "At a charge of +1, it has 4 O at 1.63 to 1.72 Å, where Si had 4 O at 1.57 to 1.66 Å. At a charge of 0, with one unpaired electron and 79% of the atoms' spin on one As and two O, it has 4 O at 1.67 to 1.90 Å, where Si had 4 O at 1.57 to 1.66 Å, and lies 0.3 Å off the site. At a charge of −1, it has 3 O at 1.68 to 1.84 Å, where Si had 4 O at 1.57 to 1.66 Å (of which 1 O is now 3.41 Å away), and lies 1.4 Å off the site, and one O atom has moved 0.7 Å off its site.", "Formation energy, not settled: 1.61 eV with the Fermi level in mid-gap (−1.47 eV at the valence-band top and −0.76 eV at the conduction-band bottom), under the conditions of growth that favour the defect most, with chemical potentials, counted from the elements at 0 K, of −0.42 eV for As and −5.01 eV for Si, in equilibrium with solid K₂Si₄O₉ from the Materials Project, solid K₃AsO₄ (structure by analogy) and solid KAsO₂ from the Materials Project. Where the energy is below zero, the defect would form until it had moved the Fermi level.", "At a charge of 0 the defect can capture a hole from the valence-band top, which frees 3.42 eV. Its luminescence isn't settled, since its levels aren't, so these numbers are only for information. The atoms then move, by 5.8 amu^½ Å in mass-weighted distance, and give 2.40 eV to phonons, so the emission peaks at 1.02 eV. Of that relaxation, 0.50 eV is the correction for the cell's size, mostly for the ions' polarisation beyond it. The motion and its forces are only those within the cell. By the forces that set off that motion, the phonons' mean energy is 49 meV, and so the Huang–Rhys factor is 49. That makes the band 0.81 eV wide at half its height in the cold, and 0.94 eV at 300 K. The two states' parabolas cross 0.11 eV up, which is the classical barrier to capture without light. Any error in HSE06's gap passes into these energies.", "At a charge of −1 at least one starting structure didn't settle, or rearranged the whole cell, and is left out.", "These further numbers aren't settled. Another state at a charge of −1 isn't counted, since the whole cell rearranged. If it is counted, then by r²SCAN's own states, at +1, 0 and −1, (+1/−1) lies 2.94 eV above the valence-band top. The formation energy in mid-gap is then 1.32 eV, under the conditions of growth that favour the defect most.", "Another form of this crystal is 4 meV per atom lower, so this one may be unstable to a distortion that this supercell can't hold."], "on_the_method": {"known_error": "Twenty donors' levels were 0.15 eV from measured ones on average, but the seven deeper than 0.1 eV were 0.4 off and the worst 1.4; formation energies were 0.5 eV off for Schottky and Frenkel pairs, nearly all in halides, and a like calculation of neutral oxygen vacancies was 0.8 eV off."}}, "run_times": {"this_property": ["Our DFT code, r²SCAN single point (54 atoms, 12 k-points): 25 s on 16 vCPUs (Intel Xeon).", "Our DFT code, HSE06 single point (54 atoms, 9 k-points): 2.9 min on 32 vCPUs (Intel Xeon).", "Our DFT code, r²SCAN single point with band energies (54 atoms, 3×3×3 k-mesh, bands at 4 k-points): 20 s on 16 vCPUs (Intel Xeon).", "Our DFT code, r²SCAN DFPT Γ-point phonons, permittivity and Born charges with their ground state (54 atoms, 12 k-points, further k-points of its own for the field's response): 6.5 min on 16 vCPUs (Intel Xeon).", "pydefect, finite-size charge corrections, 16 runs: 2 s each on 4 vCPUs (Intel Xeon), summing to 32 s.", "Its runs, timed or not, include those on the perfect crystal, and any on an element, but not those behind its hull of competing phases."]}}